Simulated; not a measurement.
{"formula": "Ba2NiPdO5", "space_group": "Cmc2_1", "property": "magnetic ground state among collinear orders", "method": {"name": "r²SCAN+U (U = 2.4 eV on Ni)", "program": "dft", "known_error": "On oxides and halides with a U in our tests, it told rightly whether a magnet has a net moment or is an antiferromagnet in 158 of 184, missed measured ordered moments by 0.3 μB on average, and gave an order to 10 of 11 that really have none. Its competing phases and elements may have used any of our builds. Put on one zero, their energies agreed within 0.13 meV per atom in nine of ten, but about one magnetic run in fifty ended in another state."}, "notes": ["The moments are spins alone, and a site's is that within a sphere whose radius is about 0.4 of its atom's shortest bond.", "A label such as O1 counts that element's sites, in the structure's order.", "The polarisation is averaged over about 0.1 eV.", "Moments that are too large can reverse the polarisation's sign, as they do in iron."], "caution": "Some of these results are doubtful; see the notes after them.", "values": {"magnetic_order": "ferromagnetic", "kind_of_order_is_decided_in_this_method": false, "net_moment_μB_per_formula_unit": 2.61, "magnetisation_T": 0.22, "site_moments_μB": {"Ni": 1.67, "Pd": 0.14, "O1": 0.19, "O2": 0.07, "O3": 0.17, "O5": 0.15}, "spin_polarisation_at_fermi_level_percent": 23, "list_of_orders": [{"order": "spins opposed in none of the Ni–Ni pairs at 3.47 Å, all at 5.54 Å and none at 7.68 Å", "energy_meV_per_magnetic_atom": -2.7}, {"order": "spins opposed in none of the Ni–Ni pairs at 3.47 Å, none at 5.54 Å and all at 7.68 Å", "energy_meV_per_magnetic_atom": -0.7}, {"order": "parallel spins", "energy_meV_per_magnetic_atom": 0}, {"order": "spins opposed in none of the Ni–Ni pairs at 3.47 Å, all at 5.54 Å and all at 7.68 Å", "energy_meV_per_magnetic_atom": 0.0}, {"order": "spins opposed in all of the Ni–Ni pairs at 3.47 Å, all at 5.54 Å and half at 7.68 Å", "energy_meV_per_magnetic_atom": 41}]}, "structure": {"cell": {"a": 3.469, "b": 14.97, "c": 10.446}, "sites": [["Ba", "4a", 0, 0.1145, 0], ["Ba", "4a", 0, 0.1295, 0.3822], ["Ni", "4a", 0, 0.4382, 0.2334], ["Pd", "4a", 0, 0.2104, 0.6728], ["O", "4a", 0, 0.0718, 0.658], ["O", "4a", 0, 0.2875, 0.0552], ["O", "4a", 0, 0.3087, 0.2934], ["O", "4a", 0, 0.3434, 0.6874], ["O", "4a", 0, 0.4966, 0.3917]], "relaxed_in": "r²SCAN+U (U = 2.4 eV on Ni)", "starting_structure": "a calculated one from the Alexandria database"}, "ground_state": {"method": "r²SCAN+U", "program": "dft", "energy_above_hull_meV_per_atom": 168}, "notes_on_the_results": {"notes": ["By their coarse meshes of k-points, the list's energies can be several meV off.", "The magnetic order is undecided, since the lowest states are too close to rank with confidence. One of them has opposed spins and no net moment, and the values are for another.", "This is the lowest state found from 14 collinear starts. The list's distances and energies, per Ni, are from rougher runs with fewer k-points, on the structure relaxed from parallel spins. With the full k-points, and relaxed only where that promised a gain, the best other state lies 0.7 meV per Ni higher. The list leaves out further states, from +4.5 up.", "The electrons with a U may settle in several states, and this is the lowest that a search found in this cell.", "It isn't a half-metal: the majority spin has a gap of 0.21 eV, but the Fermi level lies 0.25 eV above it.", "The crystal comes out as a metal with its U, which suits insulators: a U favours moments, and an order of charges or orbitals that would open a gap can be missed."]}}